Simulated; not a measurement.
{"formula": "Ca2AlTaO6", "space_group": "P2_1/c", "property": "elastic stiffness", "method": {"name": "r²SCAN, from the stresses under strains of about 1% with the atoms relaxed, at 0 K", "program": "dft", "known_error": "In our tests of r²SCAN on semiconductors and insulators without moments, the bulk modulus was typically 6% from the measured one (167 crystals), and the shear modulus 4%, mostly too high (57)."}, "notes": ["The constants are the independent ones, in Voigt's notation, with x along a and y in the plane of a and b.", "The first three moduli are a polycrystal's, as Hill's means of Reuss's and Voigt's bounds, and they give the sound speeds and the Debye temperature. The hydrostatic bulk modulus is a single crystal's, in the limit of zero pressure. The minimum conductivity is Cahill's estimate of what vibrations alone would carry in the same solid fully disordered, at high temperature, and isn't the crystal's.", "An elastically stable crystal can still have unstable vibrations.", "The values leave out spin–orbit coupling.", "The remaining notes are on the crystal's structure and ground state.", "In a wide-gap oxide of Ti, V, Nb, Ta, Mo or W, the gap in r²SCAN is typically 0 to 15% below the measured edge of absorption, by our tests."], "values": {"bulk_modulus_GPa": 192, "shear_modulus_GPa": 113, "young_modulus_GPa": 283, "poisson_ratio": 0.25, "elastically_stable": true, "elastic_constants_GPa": {"C11": 335, "C12": 119, "C13": 123, "C22": 332, "C23": 122, "C33": 333, "C44": 133, "C55": 121, "C66": 101, "C15": 5.3, "C25": 4.0, "C35": -6.3, "C46": 6.1}, "density_g_per_cm3": 5.76, "hydrostatic_bulk_modulus_GPa": 192, "bulk_modulus_bounds_GPa": [192, 192], "shear_modulus_bounds_GPa": [112, 114], "universal_anisotropy_index": 0.07, "bulk_over_shear_modulus": 1.7, "young_moduli_along_x_y_z_GPa": [270, 268, 266], "linear_compressibilities_along_x_y_z_per_TPa": [1.73, 1.77, 1.72], "longitudinal_sound_speed_km_per_s": 7.71, "transverse_sound_speed_km_per_s": 4.42, "mean_sound_speed_km_per_s": 4.91, "debye_temperature_K": 656, "minimum_lattice_thermal_conductivity_W_per_m_K": 1.9}, "structure": {"cell": {"a": 5.361, "b": 5.423, "c": 9.299, "beta": 125.07}, "sites": [["Ca", "4e", 0.2415, 0.0359, 0.749], ["Al", "2a", 0, 0, 0], ["Ta", "2d", 0.5, 0, 0.5], ["O", "4e", 0.1705, 0.2173, 0.4627], ["O", "4e", 0.2449, 0.709, 0.4621], ["O", "4e", 0.3172, 0.0163, 0.2452]], "relaxed_in": "r²SCAN", "starting_structure": "a calculated one from the Open Quantum Materials Database"}, "ground_state": {"method": "r²SCAN", "program": "dft", "energy_above_hull_meV_per_atom": 0, "magnetic_order": "none"}, "run_times": {"this_property": ["r²SCAN relaxation in a fixed cell for the elastic constants, 9 runs (20 atoms, 90 k-points): from 16 s (3 steps) to 2.4 min (4 steps) on 4 vCPUs, summing to 7.8 min."]}}